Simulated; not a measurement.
{"material": "amorphous SiO₂/largely crystalline HfO₂ with an oxide layer of 50% Pr and 50% Ti, at 3.6×10¹⁴ cations/cm²", "family": "thinner and thicker dipole layers between amorphous silica and largely crystalline hafnia", "design": {"dopant": "Pr", "codopant": "Ti", "share": 50, "cations": 4}, "added_cations_1e14_per_cm2": {"Pr": 1.81, "Ti": 1.81}, "method": "Learned potentials made this structure. NEP89 quenched the two films, and PET-MAD relaxed them, and then, with every mass set to 25 u, melted the middle of the stack at 5000 K, held it at 3200 K for 4.5 ps, cooled it to 1400 K in 9 ps and then to 100 K, and relaxed it. r²SCAN in our DFT code at 500 eV (PAW, Γ point, dipole correction) then relaxed it for up to 12 steps, towards 0.12 eV/Å. Atoms tagged 0 stayed where the potentials put them, and those tagged 2 moved as one body. The undoped stacks' and crystalline oxides' values were calculated beforehand in our DFT code, with the same PAW files. A threshold shift is the vacuum step of a blank, which is the same stack with a layer of HfO₂, less this stack's. The learned potential is poor for open 4f shells, so it melted La in place of Pr, and only the DFT relaxation tells the two apart. There Pr is trivalent, with its 4f electrons held in the core, so their levels are left out of the gap. The blank's layer has as many cations as this one. What HSE06 adds to the blank is taken from a blank with eight. No cell was tested for whether bonds still join the silica to the hafnia.", "check_against_measurements": "At this dose the method failed its check. With La, Al and Y, mean shifts from the blank were 0.165 V off, where predicting no shift gives 0.166, though the three came out in the measured order. From the stack with no layer, which wasn't the check's zero, they were 0.05 V off. The measured values were interpolated or scaled from other doses, and the other elements and quantities are unchecked at this one. No measured shift was compared for Pr. Measured with Ti alone, in other stacks: about +0.25 V for 1 nm of its oxide (Maeng et al., Applied Physics Letters 96, 082905, 2010).", "limits": "There is no silicon channel, gate metal or fixed charge, and the layer was put at the interface by hand. The potentials have no explicit long-range electrostatics. PET-MAD's energies favour large dipoles more than r²SCAN's do, so it probably exaggerates differences between layers. The slab's free faces can set its gap. The melt's height is fixed by an assumed volume for each oxide, which the added thickness mostly repeats.", "note": "This is one small glass. Its step scatters from glass to glass by 0.6 to 1.2 V, depending on the layer, so only the mean of many is a prediction. A state's shares are as our DFT code divides it among the atoms, and another division would give other shares.", "caution": "Some of these results are doubtful; see the notes after them.", "zero_of_the_shifts": "The blank only adds HfO₂ to HfO₂, which should shift nothing, yet its vacuum step lies 0.21 ± 0.05 V from that of the stack with no layer, for an unknown cause. So the zero of these shifts is unsure by about that much, and those from the blank were mostly more negative than the measured ones.", "threshold_shift_of_all_cells_V": {"mean": -0.266, "standard_error": 0.067, "cells": 128, "mean_from_the_stack_with_no_layer": -0.053}, "r2SCAN": {"vacuum_step_hafnia_less_silica_eV": -1.441, "slab_gap_eV": 3.313, "highest_filled_state_shares": {"O": 0.95, "Si": 0.02, "Hf": 0.0, "Ti": 0.0, "Pr": 0.03}, "lowest_empty_state_shares": {"O": 0.23, "Si": 0.0, "Hf": 0.08, "Ti": 0.69, "Pr": 0.0}, "threshold_shift_V": 0.218, "largest_force_left_eV_per_angstrom": 0.086, "dopants": {"Pr": {"effective_coordination_number": 5.03, "oxygen_bond_angstrom": 2.379, "share_of_its_oxygens_on_Si": 0.45, "share_of_its_oxygens_on_Hf": 0.36}, "Ti": {"effective_coordination_number": 3.68, "oxygen_bond_angstrom": 1.833, "share_of_its_oxygens_on_Si": 0.33, "share_of_its_oxygens_on_Hf": 0.56}}, "Si_O_Si_bridges": 45, "oxygens_on_one_Si": 6, "O_O_bonds": 0}, "structure_from_the_learned_potentials": {"cell_angstrom": [10.5, 10.5, 28.0], "elements": "O O Si O Si O Si O O O O Si O Si O O Si O O O O O O Si O O O O Si O O O Si Si Si O O Si O O Si O Si O O Si Si O O Si O Si Si O Si Si O O O O O O O O O O O Si O O Si Si Hf O O Hf O Hf Hf O O O O O O Hf O Hf O O O O O Hf Hf O Hf Hf O O Hf Hf O O Hf Hf Hf O O Hf O Hf O O O O O O Hf Hf O O O Hf O Hf O O O O O O O O O O O O Hf O O O Hf Hf Ti O O Pr Pr O O O O O Ti", "tags": "11100011000100101010111111001111011110100100110001010000101110011011010122222211221222221121222212211121121121211122221212121121112111112112112111111111111", "positions_angstrom": [[8.021, 3.367, 10.357], [3.617, 5.865, 9.858], [0.396, 6.276, 10.868], [10.055, 2.446, 9.056], [4.059, 4.326, 6.106], [10.076, 6.903, 7.898], [3.292, 6.332, 11.381], [3.657, 7.527, 14.186], [9.13, 8.247, 6.019], [6.52, 6.773, 7.861], [8.006, 0.011, 5.951], [4.424, 8.942, 10.666], [5.602, 4.932, 6.04], [1.937, 6.441, 5.798], [1.06, 7.376, 9.853], [5.473, 0.71, 6.689], [6.182, 5.689, 12.108], [7.048, 4.171, 8.093], [7.068, 7.025, 12.394], [9.766, 10.467, 7.804], [9.171, 0.399, 10.302], [5.504, 8.069, 9.899], [3.516, 9.759, 9.61], [3.237, 0.852, 9.558], [5.106, 3.663, 9.583], [9.694, 6.875, 11.762], [3.003, 5.303, 5.26], [2.064, 6.485, 7.423], [9.536, 10.426, 11.863], [6.623, 4.493, 13.091], [2.386, 3.619, 9.76], [4.557, 5.791, 12.256], [3.913, 1.186, 6.533], [8.299, 7.71, 11.543], [6.691, 4.079, 9.665], [5.069, 9.901, 11.822], [1.748, 5.907, 11.747], [9.46, 9.825, 6.314], [6.592, 5.418, 10.558], [7.665, 1.368, 8.146], [1.809, 9.397, 6.056], [8.038, 7.764, 9.919], [6.841, 5.403, 7.038], [6.835, 9.361, 8.065], [8.478, 9.182, 12.119], [9.653, 3.52, 10.208], [6.793, 7.977, 8.92], [0.389, 10.054, 5.53], [3.007, 0.001, 5.823], [4.861, 1.031, 12.037], [3.948, 2.685, 5.814], [3.689, 4.393, 9.185], [1.074, 7.456, 8.259], [0.328, 6.162, 5.493], [9.141, 1.09, 8.82], [9.542, 6.713, 6.371], [2.55, 3.216, 12.31], [3.537, 4.511, 7.587], [4.424, 1.462, 10.521], [6.04, 1.976, 12.595], [10.181, 5.053, 10.026], [3.166, 1.264, 7.978], [1.465, 8.93, 7.618], [0.172, 3.038, 11.409], [3.38, 7.97, 11.455], [2.218, 7.992, 5.294], [0.526, 9.844, 12.186], [6.266, 3.061, 13.824], [8.254, 5.712, 6.258], [1.906, 1.241, 10.416], [6.946, 0.243, 7.195], [1.743, 2.767, 10.994], [9.814, 8.831, 22.303], [2.81, 2.334, 20.734], [8.059, 4.738, 22.729], [8.063, 0.924, 21.214], [9.808, 2.336, 20.731], [4.561, 0.924, 21.217], [6.248, 7.132, 18.426], [10.002, 6.617, 16.943], [2.81, 7.582, 20.717], [1.062, 9.976, 22.735], [9.776, 1.179, 16.847], [8.065, 9.98, 22.735], [9.812, 5.054, 20.915], [6.313, 8.833, 22.307], [6.311, 10.309, 20.925], [1.064, 6.17, 21.197], [8.496, 9.2, 15.551], [8.037, 3.509, 18.384], [4.559, 9.979, 22.74], [2.521, 9.494, 18.101], [9.817, 7.582, 20.715], [2.812, 3.587, 22.315], [6.311, 3.59, 22.31], [8.06, 2.294, 22.686], [2.581, 2.766, 18.674], [9.81, 3.588, 22.313], [9.813, 10.308, 20.919], [4.536, 1.276, 19.109], [2.882, 7.584, 18.621], [9.837, 2.721, 18.422], [4.563, 2.292, 22.691], [4.834, 3.277, 14.655], [8.211, 10.251, 17.234], [1.062, 0.923, 21.213], [1.15, 0.174, 17.148], [2.76, 6.938, 16.684], [1.062, 7.534, 22.673], [9.602, 7.49, 18.656], [1.062, 4.732, 22.731], [4.384, 4.598, 16.279], [0.924, 3.732, 19.059], [8.187, 1.003, 19.039], [6.312, 5.055, 20.909], [8.065, 7.54, 22.668], [6.307, 2.335, 20.73], [2.814, 5.052, 20.917], [1.157, 5.329, 16.225], [8.063, 6.173, 21.195], [10.479, 3.775, 16.561], [4.563, 4.736, 22.731], [8.008, 6.265, 19.081], [2.812, 8.831, 22.305], [2.813, 1.429, 17.068], [10.165, 8.121, 15.58], [1.058, 2.289, 22.688], [5.479, 6.389, 16.495], [0.557, 6.554, 14.722], [7.432, 2.713, 14.832], [6.314, 7.585, 20.716], [4.5, 6.342, 19.115], [2.814, 4.44, 17.517], [6.346, 0.678, 17.189], [1.076, 9.513, 15.438], [9.181, 1.084, 12.907], [4.566, 7.539, 22.668], [1.545, 1.754, 14.554], [6.511, 2.286, 18.594], [2.812, 10.307, 20.921], [4.08, 9.666, 15.634], [2.598, 4.375, 15.026], [4.562, 6.171, 21.196], [4.378, 0.02, 17.446], [4.189, 7.813, 15.743], [1.073, 6.782, 19.05], [1.017, 1.214, 18.963], [9.657, 2.372, 14.595], [2.373, 9.6, 13.439], [5.246, 3.461, 17.579], [10.192, 9.19, 17.662], [4.893, 8.62, 17.992], [3.719, 1.082, 13.188], [7.729, 8.589, 18.244], [2.88, 2.736, 14.024]]}, "structure_after_r2SCAN": {"cell_angstrom": [10.5, 10.5, 28.0], "elements": "O O Si O Si O Si O O O O Si O Si O O Si O O O O O O Si O O O O Si O O O Si Si Si O O Si O O Si O Si O O Si Si O O Si O Si Si O Si Si O O O O O O O O O O O Si O O Si Si Hf O O Hf O Hf Hf O O O O O O Hf O Hf O O O O O Hf Hf O Hf Hf O O Hf Hf O O Hf Hf Hf O O Hf O Hf O O O O O O Hf Hf O O O Hf O Hf O O O O O O O O O O O O Hf O O O Hf Hf Ti O O Pr Pr O O O O O Ti", "tags": "11100011000100101010111111001111011110100100110001010000101110011011010122222211221222221121222212211121121121211122221212121121112111112112112111111111111", "positions_angstrom": [[7.995, 3.339, 10.352], [3.604, 5.818, 9.885], [0.381, 6.26, 10.865], [10.055, 2.446, 9.056], [4.059, 4.326, 6.106], [10.076, 6.903, 7.898], [3.267, 6.313, 11.399], [3.182, 7.308, 14.022], [9.13, 8.247, 6.019], [6.52, 6.773, 7.861], [8.006, 0.011, 5.951], [4.408, 8.91, 10.636], [5.602, 4.932, 6.04], [1.937, 6.441, 5.798], [1.049, 7.36, 9.852], [5.473, 0.71, 6.689], [6.144, 5.614, 12.118], [7.048, 4.171, 8.093], [7.076, 6.918, 12.405], [9.766, 10.467, 7.804], [9.076, 0.367, 10.258], [5.496, 8.037, 9.886], [3.498, 9.725, 9.578], [3.191, 0.813, 9.54], [5.079, 3.602, 9.554], [9.686, 6.871, 11.768], [3.003, 5.303, 5.26], [2.064, 6.485, 7.423], [9.401, 10.363, 11.798], [6.532, 4.41, 13.117], [2.344, 3.59, 9.729], [4.531, 5.782, 12.28], [3.913, 1.186, 6.533], [8.26, 7.642, 11.525], [6.658, 4.036, 9.652], [5.088, 9.862, 11.768], [1.722, 5.877, 11.745], [9.46, 9.825, 6.314], [6.534, 5.355, 10.566], [7.665, 1.368, 8.146], [1.809, 9.397, 6.056], [8.032, 7.69, 9.903], [6.841, 5.403, 7.038], [6.835, 9.361, 8.065], [8.346, 9.126, 12.077], [9.621, 3.51, 10.206], [6.793, 7.977, 8.92], [0.389, 10.054, 5.53], [3.007, 0.001, 5.823], [4.778, 0.954, 12.027], [3.948, 2.685, 5.814], [3.666, 4.359, 9.185], [1.074, 7.456, 8.259], [0.328, 6.162, 5.493], [9.141, 1.09, 8.82], [9.542, 6.713, 6.371], [2.512, 3.122, 12.264], [3.537, 4.511, 7.587], [4.337, 1.435, 10.531], [5.92, 1.926, 12.593], [10.152, 5.041, 10.033], [3.166, 1.264, 7.978], [1.465, 8.93, 7.618], [0.13, 3.009, 11.403], [3.354, 7.955, 11.432], [2.218, 7.992, 5.294], [0.379, 9.77, 12.051], [6.094, 2.991, 13.836], [8.254, 5.712, 6.258], [1.831, 1.197, 10.355], [6.946, 0.243, 7.195], [1.688, 2.72, 10.943], [9.418, 8.527, 22.115], [2.415, 2.03, 20.546], [7.664, 4.434, 22.542], [7.667, 0.62, 21.026], [9.413, 2.032, 20.543], [4.166, 0.62, 21.03], [5.87, 6.897, 18.262], [9.61, 6.349, 16.788], [2.415, 7.278, 20.53], [0.666, 9.672, 22.547], [9.412, 0.918, 16.606], [7.67, 9.676, 22.547], [9.417, 4.75, 20.727], [5.917, 8.528, 22.119], [5.915, 10.004, 20.737], [0.668, 5.865, 21.01], [8.136, 8.863, 15.357], [7.669, 3.222, 18.291], [4.163, 9.675, 22.552], [2.119, 9.208, 17.909], [9.422, 7.278, 20.527], [2.417, 3.283, 22.128], [5.916, 3.286, 22.123], [7.664, 1.99, 22.499], [2.182, 2.465, 18.509], [9.415, 3.284, 22.125], [9.418, 10.004, 20.731], [4.147, 0.992, 18.931], [2.51, 7.318, 18.457], [9.454, 2.405, 18.295], [4.168, 1.988, 22.503], [4.618, 3.195, 14.581], [7.841, 9.982, 16.983], [0.667, 0.619, 21.025], [0.76, -0.12, 16.949], [2.419, 6.64, 16.532], [0.666, 7.229, 22.485], [9.196, 7.254, 18.47], [0.667, 4.428, 22.543], [4.021, 4.401, 16.218], [0.536, 3.409, 18.966], [7.823, 0.698, 18.832], [5.916, 4.751, 20.722], [7.669, 7.236, 22.481], [5.912, 2.03, 20.542], [2.418, 4.748, 20.729], [0.801, 5.081, 16.208], [7.667, 5.868, 21.008], [10.161, 3.503, 16.504], [4.168, 4.432, 22.543], [7.618, 6.017, 18.896], [2.416, 8.526, 22.117], [2.43, 1.147, 16.878], [9.818, 7.803, 15.365], [0.662, 1.985, 22.5], [5.123, 6.184, 16.325], [0.202, 6.167, 14.619], [7.219, 2.594, 14.87], [5.918, 7.281, 20.529], [4.123, 6.059, 18.926], [2.444, 4.178, 17.455], [5.958, 0.396, 16.997], [0.739, 9.195, 15.251], [8.998, 1.016, 12.814], [4.17, 7.235, 22.481], [1.308, 1.468, 14.329], [6.145, 1.999, 18.41], [2.416, 10.003, 20.734], [3.724, 9.4, 15.464], [2.267, 4.083, 14.989], [4.167, 5.867, 21.008], [3.992, -0.249, 17.288], [3.809, 7.552, 15.555], [0.689, 6.488, 18.839], [0.613, 0.899, 18.774], [9.444, 2.299, 14.502], [2.16, 9.54, 13.373], [4.897, 3.225, 17.463], [9.795, 8.933, 17.458], [4.483, 8.372, 17.879], [3.609, 0.928, 13.151], [7.336, 8.342, 18.033], [2.666, 2.523, 13.959]]}, "notes_on_the_results": {"known_limit": "Where our DFT code holds a lanthanide's 4f shell in the core, it uses pslibrary's PAW files with an added f projector. That projector was set by agreement with VASP, so a repeat in VASP isn't wholly independent. "}, "run_times": ["melt and quench of 2 cells with the learned potential PET-MAD, 64 runs (155 atoms): 2,982 to 7,378 s each on 4 vCPUs (AMD EPYC, Intel Xeon).", "r²SCAN relaxation in our DFT code, 128 runs (155 atoms): 131 to 1,157 s each on 16 vCPUs (AMD EPYC, Intel Xeon).", "HSE06 single point in our DFT code, 4 runs (155 atoms): 582 to 663 s each on 16 vCPUs (AMD EPYC)."]}